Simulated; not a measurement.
{"film": "amorphous In–Ga–Zn oxide (In:Ga:Zn = 1:3:2)", "defect": "an oxygen vacancy", "method": "Plane-wave PAW DFT in VASP 6.6.1, with the potentials In_d, Ga_d_GW, Zn, O and H, at 450 eV, in a periodic amorphous cell of about 72 metal atoms, made self-consistent at the one k-point (¼, ¼, ¼). Each run begins with a rough one in PBEsol, which in a charged cell gives a BRMIX warning, as it starts from neutral atoms. Every run is a single point at a structure that r²SCAN relaxed in our DFT code, in a cell that a learned potential had quenched. A defect's structure is a minimum from a search about one site. It needn't be the lowest there, nor its charge the stable one. The cell has one defect for about 100 O, and a uniform background cancels any charge. Its O are matched to the perfect film's by the least movement, which also names any vacant site, and a distance from the defect is from the nearest of that site and its H. r²SCAN and LAK are meta-GGAs, and HSE06 is a screened hybrid. A shift is a core electron's binding energy, as XPS sees it, less its element's mean in the perfect cell. An initial-state shift has no hole, and is that of the depth of r²SCAN's 1s level, for the metals too. A shift with the hole comes from the cost in total energy of taking an electron from one atom's O 1s, In 3d, Ga 2p or Zn 2p shell and out of the cell, while the valence electrons relax, without spin, and the atoms and the other core electrons are held. That cost less the 1s level's depth is set against its mean over eight O, or two atoms of that metal, drawn at random from the perfect cell, and the difference is added to the initial-state shift. A defect's cell is aligned with the perfect one on the levels of the half of the atoms that lie furthest from the defect. The atoms described are any hydroxyl's O, the nearest metal to any H on metal and, where electrons are trapped, the nearby metal or pair of metals whose spheres gain most s electrons in r²SCAN. Beside an H, those must also match the metals that hold the electrons in our DFT code. If that leaves no O or no metal, the most changed one is added, which is that within 4 Å whose 1s level the defect moves most, up or down. In, Ga and Zn count as bonded to O within 2.65, 2.35 and 2.5 Å, and to H within 2.45, 2.2 and 2.25, and H to O within 1.3.", "film's_making": "The film is modelled by 8 cubic, periodic and stoichiometric cells of 168 atoms, with no surface and no hydrogen of their own. A learned potential cooled each from a melt, at 10 K/ps from 1,900 to 700 K, at no pressure. r²SCAN relaxed the cells to zero pressure, though a cube keeps a shear stress of about 1 GPa, and aged them: it put a vacancy (neutral, and +2) or a proton at each O, or a hydride beside each metal atom, relaxed, undid that and relaxed again, and kept any form that was over 0.04 eV lower with no O–O or metal–metal bond. A wider search can still find lower ones. A sputtered or ALD film isn't made so, and its structure may differ.", "known_errors": "An initial-state shift can have the wrong sign beside a defect: in our first 450 or so defects, r²SCAN's hole added 0.4 to 1.0 eV at a hydroxyl, and took 0.3 to 1.0 eV from a metal with trapped electrons, 0.2 ± 0.1 from a hydride's metal and 0.1 ± 0.2 from an O beside a vacancy. Beside a charged defect that was alone, with no free carriers, the shifts would be roughly 0.2 eV higher for each positive charge and lower for each negative one, which can be 100% of them, and that isn't added. The few drawn atoms leave the zero of the shifts with a hole unsure by about 0.04 eV, or 8% of a shift of 0.5 eV. In five defects' cells, a cutoff of 600 eV or four k-points moved r²SCAN's shifts by at most 0.01 eV, or 2% of their mean size. Between gases, such shifts were within about 5% of those of PySCF with all electrons, though each metal had only two or three gases. No larger cell was tried, and no second code has repeated a film.", "lab_check": "Against hydroxyls' measured O 1s shifts in eight crystalline hydroxides and oxyhydroxides, r²SCAN's were 14% (0.16 eV) off on average, mostly too small, which passes our bar of 25%. LAK's and HSE06's were 12% off. In amorphous InGaZnO₄, ZnGa₂O₄ and ZnAl₂O₄, seven separations of O 1s from a metal's line, less the same in that metal's own oxide, were 92% (0.23 eV) off in r²SCAN, which misses that bar, though the sources themselves scatter by 0.1 to 0.3 eV. The shifts of metal–metal bonds in GaSe and InSe had the right sign and were 33% too small, but are too few for a test. No shift at a vacancy or a hydride was checked.", "series": "XPS shifts: oxygen vacancies in amorphous In–Ga–Zn oxide (In:Ga:Zn = 1:3:2)", "cell": {"name": "cell 4, site 145", "atoms_with_no_defect": "In12 Ga36 Zn24 O96", "side_Å": 12.92, "film's_density_g/cm³": 5.48}, "charge": "0", "metals_about_the_vacant_site_in_the_perfect_film": "In2Ga", "atoms_within_4_Å_of_the_defect_or_described_below,_by_their_numbers_in_this_cell,_xyz_in_Å": "the vacant site: 0.00 0.00 0.00; In 4: 0.69 -1.28 -0.59; Ga 46: 1.05 0.64 1.39; In 1: -0.46 1.71 -1.02; O 122: -0.40 2.02 1.33; O 123: -1.16 -1.42 -1.64; O 108: 2.62 -0.04 0.42; O 95: 1.86 -0.60 -2.22; O 125: -2.55 1.46 -0.34; O 158: 1.15 -0.42 2.91; Ga 24: -2.42 -2.02 -0.44; Ga 38: 2.83 0.71 -1.38; O 112: 1.81 2.30 -1.38; O 148: -0.71 0.98 -3.00; Ga 16: -2.24 1.91 1.41; O 113: -2.92 -1.12 1.10; O 153: 1.43 -3.11 0.02; O 116: 2.10 2.27 1.83; Ga 44: -1.45 -0.73 -3.31; O 77: -1.61 -3.40 0.50", "atoms": [{"line": "O 1s of atom 122", "is": "the most changed O within 4 Å", "neighbours_(and_how_many_O_each_metal_has)": "Ga at 1.85 Å (4 O), Ga at 1.99 Å (4 O), Zn at 1.99 Å (4 O), In at 2.37 Å (5 O)", "from_the_defect_Å": 2.45, "in_the_perfect_film": "Ga at 1.83 Å (4 O), Zn at 1.94 Å (4 O), Ga at 2.07 Å (5 O), In at 2.43 Å (6 O)", "moved_from_there_Å": 0.13, "initial-state_shift_in_r²SCAN_eV": 0.71, "of_which_the_change_from_the_perfect_film_eV": 0.53, "shift_with_the_hole_eV": {"r²SCAN": 0.32, "LAK": 0.28, "HSE06": 0.31}}, {"line": "In 3d of atom 4", "is": "a metal with a share of the trapped electrons", "neighbours": "O at 2.07, 2.11, 2.14 and 2.50 Å; nearest metal Ga at 2.78 Å", "from_the_defect_Å": 1.57, "in_the_perfect_film": "O at 2.04, 2.08, 2.09, 2.09 and 2.54 Å; nearest metal Zn at 3.02 Å", "moved_from_there_Å": 0.57, "s_electrons_gained_in_r²SCAN": 0.09, "initial-state_shift_in_r²SCAN_eV": 0.35, "of_which_the_change_from_the_perfect_film_eV": 0.42, "shift_with_the_hole_eV": {"r²SCAN": -0.2, "LAK": -0.19, "HSE06": -0.21}}, {"line": "Ga 2p of atom 46", "is": "a metal with a share of the trapped electrons", "neighbours": "O at 1.86, 1.97, 1.99 and 1.99 Å; nearest metal In at 2.78 Å", "from_the_defect_Å": 1.85, "in_the_perfect_film": "O at 1.85, 1.85, 1.96, 1.99 and 2.07 Å; nearest metal Zn at 2.88 Å", "moved_from_there_Å": 0.02, "s_electrons_gained_in_r²SCAN": 0.05, "initial-state_shift_in_r²SCAN_eV": 0.8, "of_which_the_change_from_the_perfect_film_eV": 0.59, "shift_with_the_hole_eV": {"r²SCAN": 0.25, "LAK": 0.27, "HSE06": 0.28}}], "other_atoms_within_4_Å": {"columns": "the atom (and its neighbours), its distance from the defect in Å, its initial-state shift in r²SCAN, and the change in that from the perfect film, in eV", "rows": ["In 1 (5 O, was 6 O) 2.04 0.71 0.51", "O 123 (InGa2) 2.46 0.21 0.15", "O 108 (InGa3, was Ga3) 2.65 0.44 0.34", "O 95 (InGaZn) 2.95 -0.34 0.03", "O 125 (InGa2) 2.96 0.28 0.15", "O 158 (Ga2Zn) 3.16 0.45 0.10", "Ga 24 (4 O) 3.18 -0.54 -0.02", "Ga 38 (4 O) 3.22 0.16 0.17", "O 112 (InGa2Zn) 3.24 1.06 0.08", "O 148 (InGa2) 3.24 0.42 0.04", "Ga 16 (4 O) 3.27 0.13 0.20", "O 113 (Ga2Zn) 3.31 -0.51 0.06", "O 153 (InZn3) 3.43 -0.17 0.05", "O 116 (Ga2Zn2) 3.59 0.77 0.09", "Ga 44 (4 O) 3.69 0.03 0.11", "O 77 (GaZn2) 3.80 -0.47 -0.06"]}, "initial-state_shifts_in_r²SCAN_of_the_cell's_95_O": {"mean_change_from_the_perfect_film_of_the_12_within_4_Å_eV": 0.13, "greatest_eV": {"here": 1.06, "at_the_same_sites_in_the_perfect_film": 0.98}, "number_over_+0.8_eV": {"here": 1, "at_the_same_sites_in_the_perfect_film": 1}}, "mean_seconds_for_one_hole_on_16_vCPUs,_with_the_last_two_starting_from_r²SCAN's_orbitals": {"the start in PBEsol": 229, "r²SCAN": 389, "LAK": 361, "HSE06": 2512}, "run_times": ["r²SCAN ground state, with core levels and field gradients, in VASP, 2 runs (167 to 168 atoms): 656 to 820 s each on 16 vCPUs (AMD EPYC, Intel Xeon).", "single points with a core hole in r²SCAN, then LAK, then HSE06, in VASP, 3 runs (167 atoms): 3,280 to 3,657 s each on 16 vCPUs (AMD EPYC, Intel Xeon).", "LAK ground state, with core levels and field gradients, in VASP (167 atoms): 822 s on 16 vCPUs (Intel Xeon).", "HSE06 ground state, with core levels and field gradients, in VASP (167 atoms): 3,190 s on 16 vCPUs (AMD EPYC)."]}